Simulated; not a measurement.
{"material": "amorphous Ti₄₂N₃₆Zr₂₂", "family": "amorphous metals", "design": {"base": "Ti", "second": "N", "second_percent": 36, "third": "Zr", "third_percent": 22, "fourth": null, "fourth_percent": 0}, "nominal_atomic_percent": {"N": 36.0, "Ti": 42.0, "Zr": 22.0}, "method": "One cell of this glass, which learned potentials quenched from the melt and DFT then relaxed. One cell's values scatter about the glass's. Where there is nitrogen, springs keep its atoms from pairing while a cell is hot, so a real melt might lose that nitrogen as gas. So fast a quench leaves more disorder than a real glass has, and the composition may really crystallise or unmix. VASP then calculated the cells in r²SCAN at one k-point, without spin. A cell counts as relaxed if no force is over 0.15 eV/Å. For the moduli, our DFT code relaxed the atoms of this cell further, to a tolerance of 0.01 eV/Å, in r²SCAN at one k-point, at VASP's volume and with spin treated as in VASP. No atom moved by more than 0.04 Å. Our DFT code then relaxed the atoms again under each of six strains, at ±1%. A cell gives no moduli if an atom then moves by over 0.15 Å. One k-point is coarse for a metal, so a finer mesh could move the moduli either way. The moduli are Voigt's averages, an upper bound. Neighbours are counted within the mean of their solid-angle shells (but within 0.4 Å of the sum of their covalent radii for a pair with N), and their means are over the atoms. The mean bond length averages each kind of bond's median. The formation energy is from the elements' crystals and molecules, whose runs had their own cutoff and k-meshes, with no correction.", "check_against_measurements": {"summary": "Against measurements on amorphous metals, this method's mean error, and its root-mean-square error in a change, were: density 3% high and 9% (31 cases); Young's modulus 9% low and 17% (58 cases, and 2 with no value). Over amorphous materials of all sorts, they were 1% high and 2% for 50 bond lengths, and 1% high and 13% for 53 coordination numbers. No formation energy or thermal conductivity was compared. Magnetisations were compared almost only for alloys rich in Fe, Co and Ni. The spins start parallel, so a dilute alloy can keep a moment here and really be no ferromagnet, as Co₄₅Y₅₅ did, with 0.12 T. Moduli for which DFT relaxed the atoms under strain, as here, weren't compared with measurements. In those that were, a learned potential proposed how the atoms shift, which relaxes them less fully, and so gives stiffer values. So this record's method is probably further below measured moduli, on average, than that comparison shows.", "properties": {"density": {"bar": "missed, with an error in a change of 9%, against a bar of 5.5% and 80% for predicting no change", "least_change_taken_as_resolved": "10%"}, "Young's modulus": {"bar": "unchecked", "least_change_taken_as_resolved": "22%"}}}, "atoms_in_the_cell": {"N": 36, "Ti": 42, "Zr": 22}, "density_g_per_cm3": 5.482, "youngs_modulus_gpa": 167.319, "mean_coordination": 10.12, "mean_bond_length_angstrom": 2.674, "formation_energy_ev_per_atom": -1.178, "bulk_modulus_gpa": 149.217, "shear_modulus_gpa": 63.711, "failures": [], "structure_from_the_learned_potential": {"cubic_cell_side_angstrom": 11.108, "positions_angstrom": {"N": [[6.347, 0.144, 5.292], [9.236, 7.88, 9.605], [3.318, 7.551, 1.26], [4.814, 2.739, 5.03], [1.698, 1.076, 7.934], [10.46, 8.874, 3.359], [6.838, 1.319, 11.032], [9.339, 8.516, 6.71], [9.991, 10.732, 5.376], [4.565, 8.867, 5.314], [7.427, 6.536, 7.648], [0.986, 1.004, 2.183], [0.302, 2.803, 0.009], [0.387, 6.389, 6.992], [8.023, 10.255, 9.224], [1.676, 0.667, 4.789], [0.543, 6.649, 1.951], [7.008, 6.351, 10.707], [5.051, 0.015, 2.31], [1.942, 5.546, 10.425], [3.139, 3.741, 7.537], [3.936, 3.674, 1.197], [1.974, 7.739, 4.457], [9.05, 2.104, 9.081], [5.775, 4.503, 8.952], [3.621, 5.289, 3.401], [2.826, 9.639, 10.081], [6.243, 8.862, 1.018], [9.21, 0.176, 2.595], [10.701, 2.675, 5.445], [8.193, 4.561, 5.582], [4.382, 6.866, 7.741], [4.787, 0.986, 7.791], [7.525, 4.404, 2.807], [9.938, 5.44, 10.775], [10.357, 0.051, 0.048]], "Ti": [[6.862, 4.643, 7.202], [7.178, 2.869, 9.592], [0.264, 0.919, 6.226], [0.397, 5.617, 9.095], [6.181, 1.772, 6.488], [3.005, 5.461, 1.153], [3.588, 3.295, 3.304], [2.214, 7.701, 10.581], [10.332, 1.519, 1.451], [7.451, 6.021, 4.142], [6.794, 3.52, 4.52], [9.754, 9.664, 1.576], [3.369, 0.447, 9.275], [8.573, 0.695, 10.398], [6.966, 7.951, 2.552], [7.608, 2.801, 1.503], [9.708, 3.501, 10.335], [6.166, 0.123, 9.278], [8.09, 5.506, 1.111], [4.247, 8.649, 8.9], [0.938, 2.36, 3.903], [5.119, 10.364, 6.701], [8.535, 8.998, 4.761], [7.596, 8.437, 10.755], [1.364, 8.363, 2.484], [9.277, 10.645, 7.319], [10.703, 7.854, 8.171], [3.494, 5.527, 9.017], [9.989, 9.698, 9.866], [7.867, 8.55, 8.067], [5.51, 4.836, 2.435], [4.697, 2.917, 8.498], [1.973, 2.429, 1.148], [9.894, 7.032, 2.962], [8.575, 6.04, 9.406], [5.391, 4.528, 10.921], [10.501, 7.326, 0.152], [5.24, 7.061, 0.526], [11.098, 10.84, 3.598], [5.976, 6.558, 9.005], [5.532, 1.351, 3.778], [5.669, 9.864, 4.009]], "Zr": [[0.128, 4.668, 1.237], [4.196, 4.692, 5.784], [9.265, 6.26, 6.396], [4.226, 9.62, 0.808], [0.035, 8.521, 5.405], [3.136, 1.626, 6.313], [8.449, 0.945, 4.431], [1.961, 3.333, 9.455], [9.567, 3.992, 3.929], [2.461, 7.207, 6.77], [1.308, 10.556, 0.416], [2.623, 9.798, 5.156], [0.038, 1.237, 9.302], [7.14, 10.889, 1.68], [1.068, 4.254, 6.588], [1.51, 5.669, 3.906], [4.043, 7.395, 3.542], [9.166, 2.964, 7.073], [2.959, 0.361, 2.93], [5.854, 7.431, 6.201], [4.847, 1.745, 0.686], [1.546, 9.88, 8.212]]}}, "structure_relaxed_by_dft": {"cubic_cell_side_angstrom": 11.105, "positions_angstrom": {"N": [[6.314, 0.107, 5.274], [9.243, 7.918, 9.625], [3.308, 7.484, 1.269], [4.832, 2.68, 5.037], [1.67, 1.12, 7.933], [10.411, 8.939, 3.374], [6.738, 1.276, 10.978], [9.327, 8.576, 6.698], [9.966, 10.797, 5.342], [4.51, 8.76, 5.362], [7.456, 6.53, 7.67], [1.029, 1.031, 2.226], [0.327, 2.842, 0.015], [0.403, 6.458, 6.969], [7.989, 10.312, 9.262], [1.694, 0.704, 4.831], [0.492, 6.721, 1.906], [7.017, 6.304, 10.736], [4.969, 11.076, 2.303], [1.981, 5.513, 10.432], [3.163, 3.697, 7.521], [3.969, 3.667, 1.194], [1.989, 7.7, 4.407], [9.039, 2.065, 9.108], [5.728, 4.514, 8.938], [3.679, 5.23, 3.446], [2.801, 9.602, 10.11], [6.135, 8.799, 0.942], [8.681, 0.753, 1.845], [10.774, 2.776, 5.541], [8.253, 4.543, 5.607], [4.415, 6.863, 7.716], [4.796, 0.964, 7.767], [7.52, 4.32, 2.838], [10.002, 5.445, 10.724], [10.447, 0.118, 0.07]], "Ti": [[6.9, 4.6, 7.241], [7.2, 2.849, 9.598], [0.253, 0.91, 6.223], [0.446, 5.655, 9.027], [6.211, 1.739, 6.471], [3.032, 5.443, 1.125], [3.638, 3.258, 3.314], [2.163, 7.657, 10.59], [10.431, 1.678, 1.488], [7.49, 6.008, 4.112], [6.907, 3.441, 4.569], [9.635, 9.942, 1.689], [3.388, 0.384, 9.297], [8.589, 0.741, 10.61], [6.978, 7.988, 2.573], [7.643, 2.612, 1.673], [9.725, 3.514, 10.304], [6.188, 0.162, 9.246], [8.12, 5.453, 1.178], [4.224, 8.618, 8.939], [0.973, 2.426, 3.934], [5.094, 10.321, 6.712], [8.588, 9.032, 4.734], [7.636, 8.333, 10.839], [1.284, 8.398, 2.544], [9.239, 10.702, 7.315], [10.715, 7.915, 8.204], [3.463, 5.495, 8.933], [9.904, 9.749, 9.96], [7.864, 8.572, 8.12], [5.541, 4.762, 2.44], [4.714, 2.878, 8.523], [2.012, 2.488, 1.209], [9.791, 7.101, 2.874], [8.623, 6.056, 9.433], [5.422, 4.525, 10.92], [10.517, 7.348, 0.133], [5.236, 6.999, 0.524], [0.138, 10.834, 3.674], [5.995, 6.553, 9.003], [5.532, 1.309, 3.769], [5.637, 9.791, 4.065]], "Zr": [[0.14, 4.717, 1.232], [4.25, 4.667, 5.777], [9.249, 6.297, 6.403], [4.095, 9.523, 0.927], [0.053, 8.437, 5.404], [3.15, 1.615, 6.346], [8.431, 0.849, 4.158], [1.985, 3.3, 9.496], [9.622, 3.949, 3.939], [2.556, 7.206, 6.67], [1.311, 10.588, 0.458], [2.615, 9.788, 5.158], [0.027, 1.254, 9.312], [6.881, 10.767, 1.504], [1.128, 4.288, 6.578], [1.562, 5.605, 3.838], [4.064, 7.332, 3.547], [9.154, 2.889, 7.052], [2.963, 0.381, 2.963], [5.914, 7.37, 6.155], [4.781, 1.736, 0.642], [1.514, 9.92, 8.245]]}}, "run_times": ["tight r²SCAN relaxation in our DFT code, 4 runs (100 atoms): 24 to 42 s each on 16 vCPUs (AMD EPYC, Intel Xeon).", "r²SCAN relaxations in our DFT code at a strain of each sign, 20 runs (100 atoms): 54 to 244 s each on 16 vCPUs (AMD EPYC, Intel Xeon)."]}